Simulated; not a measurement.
{"formula": "Ca3Ni2Ge8", "space_group": "Cmmm", "property": "orbital make-up of the electronic states", "method": {"name": "r²SCAN, with Löwdin's projections of the states", "program": "our DFT code", "known_error": "In our tests on 61 crystals, our DFT code and VASP agreed within 0.05 eV on a centre and 1 point on a share nine times in ten, but another choice of orbitals often changes a share by 10 to 60% of itself, and typically moves a centre by 0.1 eV, or by 0.3 for an early metal's d and 0.7 for a metal's p."}, "notes": ["Our DFT code projects the states on free atoms' orbitals, made orthogonal by Löwdin's method, and our own script averages over energy, so counts and shares are approximate.", "A shell's centre is the mean energy of the middle 80% of its filled states, over all its element's atoms, and its marks are the means around their 10% and 90% points. Its count includes its share of the bonds, so a formally empty shell has one too.", "Energies are from the Fermi level, and states are counted down to −12 eV, or −17 for Ge 4s and Ge 4p. A shell may have gaps between its marks, so its centre is a mean and needn't be a level. Weight in a distant band can pull a mark far out, and the centre too.", "Densities of states are of both spins, and are converged to about 5%, except beside narrow peaks and in dips. Those at the Fermi level are averaged over about 0.1 eV, so beside a steep edge they take in its tail.", "The rest of the states lies in shells that aren't named, such as most elements' outer s, or in no orbital, as between the atoms. Most metals' empty p shells aren't projected on, so their neighbours' counts and shares take in part of that weight.", "The empty d shell of Ca is projected on for the shares, and not for the counts.", "The d shell of Ca is wide enough to take in part of the neighbours' states, so its weight at the Fermi level can be too high."], "values": {"filled_shells": {"Ni 3d": {"electrons_per_atom": 8.9, "centre_eV": -2.31, "lower_mark_eV": -3.7, "upper_mark_eV": -1.1}, "Ge 4s": {"electrons_per_atom": 1.5, "centre_eV": -8.62, "lower_mark_eV": -12.0, "upper_mark_eV": -2.9}, "Ge 4p": {"electrons_per_atom": 3.0, "centre_eV": -3.6, "lower_mark_eV": -8.7, "upper_mark_eV": -0.9}}, "states_at_the_fermi_level_per_eV_per_atom": 0.31, "mean_states_per_eV_per_atom_in_ranges_from_the_fermi_level": {"−1.5 to 0 eV": 0.46, "−0.3 to 0 eV": 0.38, "0 to 0.3 eV": 0.31, "0 to 1.5 eV": 0.36}, "shares_at_the_fermi_level_percent": {"Ge 4p": 50, "Ni 3d": 19, "Ca 3d": 15, "Ge 4s": 11, "the rest": 5}, "states_at_the_fermi_level_per_eV_per_atom_of_its_element": {"Ca 3d": 0.2, "Ni 3d": 0.38, "Ge 4s": 0.057, "Ge 4p": 0.25}}, "structure": {"cell": {"a": 4.191, "b": 27.3, "c": 4.403}, "sites": [["Ca", "2a", 0, 0, 0], ["Ca", "4j", 0, 0.3108, 0.5], ["Ni", "4i", 0, 0.1368, 0], ["Ge", "4i", 0, 0.2227, 0], ["Ge", "4i", 0, 0.402, 0], ["Ge", "4j", 0, 0.1021, 0.5], ["Ge", "4j", 0, 0.4554, 0.5]], "relaxed_in": "r²SCAN", "starting_structure": "a calculated one, made by putting other elements into a structure from the Materials Project or the Crystallography Open Database and relaxing it with the learned potential PET-OMat"}, "ground_state": {"method": "r²SCAN", "program": "our DFT code", "energy_above_hull_meV_per_atom": 76, "magnetic_order": "none"}, "notes_on_the_results": {"notes": ["Within 1.5 eV of the Fermi level the density of states, per eV and atom and averaged over about 0.1 eV, is highest (0.73) at −1.45 eV. Within 1.5 eV of the Fermi level it is lowest (0.25) at +0.55 eV."]}, "run_times": {"this_property": ["Our DFT code, r²SCAN single point with density of states, 2 runs (13 atoms, 648 k-points, 3,840-point k-mesh for the density of states): 76 to 83 s each on 16 vCPUs (AMD EPYC).", "Of these, the runs added for the analysis of the shells (methods run: r²SCAN) used 22 vCPU-minutes.", "Of these, the runs added for the analysis of the Fermi level (methods run: r²SCAN) used 20 vCPU-minutes.", "A calculation may also rest on runs that weren't added for it."]}}